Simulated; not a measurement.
{"formula": "Mn3Sn", "space_group": "Fm-3m", "property": "orbital make-up of the electronic states", "method": {"name": "r²SCAN, with Löwdin's projections of the states", "program": "our DFT code", "known_error": "In our tests on 61 crystals, our DFT code and VASP agreed within 0.05 eV on a centre and 1 point on a share nine times in ten, but another choice of orbitals often changes a share by 10 to 60% of itself, and typically moves a centre by 0.1 eV, or by 0.3 for an early metal's d and 0.7 for a metal's p."}, "notes": ["Our DFT code projects the states on free atoms' orbitals, made orthogonal by Löwdin's method, and our own script averages over energy, so counts and shares are approximate.", "A shell's centre is the mean energy of the middle 80% of its filled states, over all its element's atoms, and its marks are the means around their 10% and 90% points. Its count includes its share of the bonds, so a formally empty shell has one too.", "Energies are from the Fermi level, and states are counted down to −12 eV, or −17 for Sn 5s and Sn 5p. A shell may have gaps between its marks, so its centre is a mean and needn't be a level. Weight in a distant band can pull a mark far out, and the centre too.", "Densities of states are of both spins, and are converged to about 5%, except beside narrow peaks and in dips. Those at the Fermi level are averaged over about 0.1 eV, so beside a steep edge they take in its tail.", "The rest of the states lies in shells that aren't named, such as most elements' outer s, or in no orbital, as between the atoms. Most metals' empty p shells aren't projected on, so their neighbours' counts and shares take in part of that weight.", "These states are calculated without spin–orbit coupling, which would split Sn 5p.", "The remaining notes are on the crystal's structure and ground state.", "r²SCAN can give a metal moments that are too large, or that the real one lacks, and can choose the wrong order.", "r²SCAN's large moments on Mn made several metals' volumes over 5% too large in our tests."], "values": {"filled_shells": {"Mn 3d": {"electrons_per_atom": 5.7, "centre_eV": -3.39, "lower_mark_eV": -4.7, "upper_mark_eV": -1.2}, "Sn 5s": {"electrons_per_atom": 1.5, "centre_eV": -8.78, "lower_mark_eV": -10.1, "upper_mark_eV": -4.0}, "Sn 5p": {"electrons_per_atom": 3.6, "centre_eV": -3.92, "lower_mark_eV": -6.2, "upper_mark_eV": -1.2}}, "states_at_the_fermi_level_per_eV_per_atom": 0.75, "mean_states_per_eV_per_atom_in_ranges_from_the_fermi_level": {"−1.5 to 0 eV": 0.51, "−0.3 to 0 eV": 0.74, "0 to 0.3 eV": 0.53, "0 to 1.5 eV": 1.14}, "shares_at_the_fermi_level_percent": {"Mn 3d": 85, "Sn 5p": 3, "the rest": 12}, "states_at_the_fermi_level_per_eV_per_atom_of_its_element": {"Mn 3d": 0.84, "Sn 5s": 0.009, "Sn 5p": 0.089}}, "structure": {"cell": {"a": 6.394}, "sites": [["Mn", "4a", 0, 0, 0], ["Mn", "8c", 0.25, 0.25, 0.25], ["Sn", "4b", 0.5, 0.5, 0.5]], "relaxed_in": "r²SCAN", "starting_structure": "a calculated one from the Alexandria database"}, "ground_state": {"method": "r²SCAN", "program": "our DFT code", "energy_above_hull_meV_per_atom": 39, "magnetic_order": "ferrimagnetic"}, "notes_on_the_results": {"notes": ["Within 1.5 eV of the Fermi level the density of states, per eV and atom and averaged over about 0.1 eV, is highest (1.99) at +1.30 eV. Within 1.5 eV of the Fermi level it is lowest (0.35) at −0.65 eV.", "The remaining notes are on the crystal's structure and ground state.", "The crystal lies 39 meV per atom above another structure of this formula, one built by analogy with a form of Ni₃Sn, in space group Pm-3m.", "Another structure of this formula, a measured one (COD 1522909) in space group P6_3/mmc, lies 22 meV per atom below the crystal."]}, "run_times": {"this_property": ["Our DFT code, r²SCAN single point with density of states (4 atoms, 10×10×10 k-mesh, 18×18×18 k-mesh for the density of states, spin-polarised): 29 s on 4 vCPUs (AMD EPYC)."]}}